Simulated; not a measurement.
{"formula": "Ba2YMoO6", "space_group": "P2_1/c", "property": "band gap", "method": {"name": "HSE06, without phonons or spin–orbit coupling", "program": "dft", "known_error": "In our one test on a magnet of a 4d or 5d metal HSE06's gap was about 2 eV wider than the measured one, and in 44 magnetic insulators of 3d metals it missed by 0.7 eV on average."}, "notes": ["Whether the gap is direct is left open, since the calculated cell is nearly 2 copies of a smaller one, whose bands it folds together.", "An atomic sphere holds only a third to three quarters of a 4d or 5d ion's spin.", "The remaining notes are on the crystal's structure and ground state.", "The crystal's structure is within 0.1 Å of space group C2/m.", "The gap in r²SCAN+U may be too narrow, but a U on Mo or W can also open a gap in a crystal that is really a metal.", "r²SCAN+U can choose the wrong magnetic order, or give one to a crystal that really has none.", "A U can give moments to a compound with one d electron that really has none, as it does the metal SrVO₃, and VO₂, whose ions really pair."], "caution": "Some of these results are doubtful; see the notes after them.", "structure": {"cell": {"a": 5.938, "b": 5.929, "c": 10.334, "beta": 125.05}, "sites": [["Ba", "4e", 0.2504, -0.0001, 0.7501], ["Y", "2a", 0, 0, 0], ["Mo", "2d", 0.5, 0, 0.5], ["O", "4e", 0.2522, 0.2384, 0.4903], ["O", "4e", 0.2623, 0.771, 0.4912], ["O", "4e", 0.2812, -0.0005, 0.2626]], "relaxed_in": "r²SCAN+U (U = 2.7 eV on Mo)", "starting_structure": "a guess, made by putting other elements into a known structure and scaling its cell"}, "values": {"band_gap_eV": 1.08, "gap_type": null, "least_direct_gap_eV": null, "sizes_of_the_largest_moments_within_atomic_spheres_μB": {"Mo": 0.51}}, "ground_state": {"method": "r²SCAN+U", "program": "dft", "energy_above_hull_meV_per_atom": 0, "band_gap_eV": 0.74, "magnetic_order": "ferromagnetic"}, "notes_on_the_results": {"notes": ["HSE06 can hold up moments and open a false gap in a compound of a 4d or 5d metal that is really a metal, as many ruthenates and molybdates are."]}, "run_times": {"this_property": ["HSE06 single point with band energies, 2 runs (20 atoms, 24 k-points, bands at 5 k-points, spin-polarised): 56 to 65 s each on 16 vCPUs.", "PBEsol+U single point, 2 runs (20 atoms, 8 k-points, spin-polarised): 6 s each on 4 vCPUs (AMD EPYC).", "PBEsol+U search for the lowest filling of the orbitals (20 atoms, 8 k-points, spin-polarised, light settings): 2.6 min on 4 vCPUs (AMD EPYC).", "Together these used 43 vCPU-minutes."]}}